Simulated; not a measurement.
{"material": "amorphous La₆₀Zr₄₀ oxynitride with 10% N", "nominal_atomic_percent": {"La": 22.91, "N": 6.18, "O": 55.64, "Zr": 15.27}, "how_its_cells_were_made": "The learned potential PET-MAD-S 1.6 cooled 6 melts of about 98 atoms (starting temperature 3800 to 4300 K) at 86 to 250 K/ps, with its pressure corrected to DFT's, to 45% of their starting temperature, and then to 300 K in a few ps. VASP, in r²SCAN+rVV10 without spin, then relaxed each glass's atoms and volume at 0 K. Springs kept the hot anions from pairing. So fast a quench leaves more disorder than a real glass has, and the composition may really crystallise or unmix.", "cell": "Number 3 of 6. One cell's values scatter about the glass's.", "atoms_in_the_cell": {"La": 24, "N": 6, "O": 57, "Zr": 15}, "structure": {"method": "A learned potential's quench, last relaxed in r²SCAN+rVV10 by our DFT code.", "cubic_cell_side_angstrom": 11.633, "positions_angstrom": {"La": [[5.46, 11.38, 3.0], [9.57, 9.93, 5.81], [9.47, 3.57, 5.15], [8.67, 1.83, 8.15], [4.32, 7.46, 2.36], [11.27, 2.73, 2.08], [2.37, 6.68, 10.28], [3.44, 10.07, 5.96], [8.98, 9.76, 1.55], [7.55, 1.73, 0.23], [1.69, 4.96, 4.84], [8.67, 6.38, 7.33], [0.76, 0.87, 7.21], [4.4, 1.33, 9.72], [0.78, 7.69, 6.77], [10.14, 6.93, 3.67], [7.02, 10.4, 8.83], [9.65, 4.45, 10.62], [4.62, 9.56, 11.17], [2.43, 1.68, 4.21], [5.93, 4.98, 5.09], [5.98, 4.65, 10.13], [5.67, 1.77, 6.17], [10.38, 9.51, 9.46]], "N": [[3.67, 1.36, 1.96], [0.35, 3.01, 5.85], [5.75, 9.39, 6.85], [1.98, 10.1, 2.06], [6.57, 1.42, 4.07], [3.42, 8.71, 9.11]], "O": [[4.14, 0.41, 4.95], [1.35, 11.34, 5.1], [7.79, 3.14, 9.88], [6.11, 8.21, 9.72], [3.33, 7.72, 6.4], [10.11, 10.91, 3.54], [8.05, 4.17, 0.82], [10.23, 7.99, 7.74], [9.35, 2.35, 3.22], [4.82, 9.26, 4.02], [6.25, 8.88, 1.0], [11.56, 8.76, 4.86], [8.62, 9.08, 10.91], [11.48, 5.04, 3.1], [3.02, 3.96, 10.1], [3.75, 3.77, 5.84], [0.82, 0.8, 2.67], [9.91, 2.23, 0.29], [5.46, 4.37, 2.71], [2.25, 3.68, 2.79], [7.54, 10.2, 4.35], [1.74, 2.86, 8.24], [8.93, 0.37, 10.21], [7.36, 3.64, 6.27], [8.57, 7.87, 5.34], [6.34, 6.7, 6.62], [6.13, 6.89, 3.71], [9.64, 4.23, 7.8], [10.95, 5.77, 5.94], [1.75, 5.43, 7.22], [0.64, 6.88, 0.51], [8.49, 7.09, 1.53], [11.0, 2.44, 9.34], [7.79, 0.04, 1.88], [5.87, 11.57, 10.71], [3.01, 0.11, 8.01], [4.99, 3.13, 8.33], [3.0, 8.09, 0.4], [0.38, 4.2, 0.38], [6.48, 0.84, 8.1], [2.29, 6.57, 3.23], [11.11, 10.61, 0.22], [5.28, 2.92, 11.59], [2.86, 11.21, 10.88], [1.04, 1.65, 11.56], [4.28, 5.85, 8.7], [8.32, 5.22, 3.85], [9.08, 10.71, 7.86], [8.06, 6.12, 9.93], [9.15, 1.1, 5.8], [3.22, 5.23, 0.82], [6.02, 6.16, 0.51], [0.88, 8.77, 10.23], [11.11, 8.74, 2.21], [0.21, 11.47, 9.26], [0.32, 5.04, 9.5], [1.07, 9.85, 7.41]], "Zr": [[4.8, 7.73, 7.82], [10.81, 0.78, 10.79], [8.41, 0.71, 3.87], [4.11, 3.49, 1.56], [1.4, 5.51, 1.71], [1.16, 3.33, 10.31], [7.3, 5.46, 2.07], [0.89, 8.9, 0.72], [0.02, 4.22, 7.51], [6.51, 8.55, 5.07], [7.31, 7.58, 11.3], [2.16, 0.32, 1.12], [2.06, 10.22, 9.17], [3.34, 4.18, 7.89], [0.43, 10.37, 3.51]]}}, "density": {"method": "The volume that VASP's r²SCAN+rVV10 gave after the learned potential's quench.", "known_error": "It was 4% from the measured density (root mean square) in 45 oxide glasses and dense films.", "g_per_cm3": 6.01}, "thermal_conductivity": {"method": "Calculated by the harmonic theory of Allen and Feldman, in r²SCAN+rVV10 without spin, by our plane-wave PAW DFT code. That relaxed the cell's atoms again at its volume, to 0.003 eV/Å, and found its force constants by perturbation theory, at 500 eV and Γ. They were interpolated to 4×4×4 wavevectors, with the long-ranged forces of the Born charges. A mode's diffusivity sums its couplings to the others by the heat flux, and we gave that sum's delta function a Gaussian's standard deviation of 0.89 meV, which is four spacings of the lower half of the modes. The modes have Bose–Einstein statistics, and the structure is frozen at every temperature. Anharmonicity, the long free paths of sound waves, any electrons' heat and a film's interfaces are left out.", "known_error": "It usually reads low, and it failed its check on films. For about 55 bulk oxide glasses at room temperature, it gave a median 0.8 of the measured value, and 0.65 to 1.1 for eight in ten. About a quarter of those were measured as diffusivities, which we multiplied by our own heat capacities. For 19 oxide and nitride films the median was 0.8 too, but that range was 0.5 to 1.6, and it predicted the changes between one laboratory's films no better than assuming none. In–Zn and In–Ga–Zn oxides read 0.45 to 0.75, and no oxide of Hf or Zr could be checked. Other temperatures are nearly unchecked, and the cold values can be much lower still, as Si₃N₄'s was at 100 K.", "at_300_k_w_per_m_k": 0.757, "along_x_y_and_z_at_300_k_w_per_m_k": [0.711, 0.793, 0.766], "by_temperature_w_per_m_k": {"100 K": 0.405, "150 K": 0.549, "200 K": 0.648, "250 K": 0.713, "300 K": 0.757, "400 K": 0.808, "500 K": 0.836, "600 K": 0.851}}, "dielectric_response": {"method": "Perturbation theory in r²SCAN+rVV10 by our DFT code, on a shifted 2×2×2 mesh, with the ions' part from the harmonic modes at Γ. One soft mode can dominate that part in a cell.", "known_error": "These weren't themselves checked against measurements. In 356 oxide cells both constants were a median 2% above those of a method in VASP, whose static constant erred by about 25% against measured oxides. That one was 1.6 to 1.8 times too high for five of nine films with much La or Zr, and only 0.4 to 0.6 of the four highest measured constants, those of Nb₂O₅, SrTa₂O₆, LaLuO₃ and a bismuth borate.", "electronic_dielectric_constant": 4.73, "static_dielectric_constant": 28.4, "mean_born_charges_e": {"La": 4.16, "N": -3.23, "O": -2.69, "Zr": 4.85}}, "notes_on_the_results": {"remarks": ["1 of the 6 melts showed Bragg peaks at first, and ended amorphous only when cooled again, faster."]}, "run_times": ["r²SCAN+rVV10 relaxation, perturbation theory with a field and Allen–Feldman sums in our DFT code (102 atoms): 675 s on 16 vCPUs (AMD EPYC)."]}